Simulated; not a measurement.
{"formula": "Cu2Ag2AuZn2", "space_group": "C2/m", "property": "orbital make-up of the electronic states", "method": {"name": "r²SCAN, with Löwdin's projections of the states", "program": "our DFT code", "known_error": "In our tests on 61 crystals, our DFT code and VASP agreed within 0.05 eV on a centre and 1 point on a share nine times in ten, but another choice of orbitals often changes a share by 10 to 60% of itself, and typically moves a centre by 0.1 eV, or by 0.3 for an early metal's d and 0.7 for a metal's p."}, "notes": ["Our DFT code projects the states on free atoms' orbitals, made orthogonal by Löwdin's method, and our own script averages over energy, so counts and shares are approximate.", "A shell's centre is the mean energy of the middle 80% of its filled states, over all its element's atoms, and its marks are the means around their 10% and 90% points. Its count includes its share of the bonds, so a formally empty shell has one too.", "In our tests against measurement (in arXiv:1505.05245 and arXiv:2007.11150), r²SCAN put the d states of Zn and Cd 1.6 to 3.2 eV too high.", "Energies are from the Fermi level, and states are counted down to −12 eV, or −17 for Zn 3d. A shell may have gaps between its marks, so its centre is a mean and needn't be a level. Weight in a distant band can pull a mark far out, and the centre too.", "Densities of states are of both spins, and are converged to about 5%, except beside narrow peaks and in dips. Those at the Fermi level are averaged over about 0.1 eV, so beside a steep edge they take in its tail.", "These states are calculated without spin–orbit coupling, which would split Au 5d."], "caution": "Some of these results are doubtful; see the notes after them.", "values": {"filled_shells": {"Cu 3d": {"electrons_per_atom": 9.8, "centre_eV": -2.82, "lower_mark_eV": -4.2, "upper_mark_eV": -2.1}, "Ag 4d": {"electrons_per_atom": 9.9, "centre_eV": -5.33, "lower_mark_eV": -6.7, "upper_mark_eV": -3.6}, "Au 5d": {"electrons_per_atom": 9.8, "centre_eV": -5.08, "lower_mark_eV": -6.9, "upper_mark_eV": -3.5}, "Zn 3d": {"electrons_per_atom": 10.0, "centre_eV": -7.78, "lower_mark_eV": -8.1, "upper_mark_eV": -6.8}}, "states_at_the_fermi_level_per_eV_per_atom": 0.24, "mean_states_per_eV_per_atom_in_ranges_from_the_fermi_level": {"−1.5 to 0 eV": 0.29, "−0.3 to 0 eV": 0.24, "0 to 0.3 eV": 0.26, "0 to 1.5 eV": 0.24}, "shares_at_the_fermi_level_percent": {"Cu 3d": 9, "Ag 4d": 5, "Au 5d": 3, "Zn 3d": 1, "the rest": 83}, "states_at_the_fermi_level_per_eV_per_atom_of_its_element": {"Cu 3d": 0.072, "Ag 4d": 0.038, "Au 5d": 0.052, "Zn 3d": 0.005}}, "structure": {"cell": {"a": 8.464, "b": 3.94, "c": 6.28, "beta": 101.29}, "sites": [["Cu", "4i", 0.1425, 0, 0.437], ["Ag", "4i", 0.4168, 0, 0.2864], ["Au", "2a", 0, 0, 0], ["Zn", "4i", 0.2932, 0, 0.8303]], "relaxed_in": "r²SCAN", "starting_structure": "a calculated one from the Alexandria database"}, "ground_state": {"method": "r²SCAN", "program": "our DFT code", "energy_above_hull_meV_per_atom": 62, "magnetic_order": "none"}, "notes_on_the_results": {"notes": ["Within 1.5 eV of the Fermi level the density of states, per eV and atom and averaged over about 0.1 eV, is highest (0.35) at the lower end of that range. Within 1.5 eV of the Fermi level it is lowest (0.22) at the upper end of that range.", "The rest of the states lies in shells that aren't named, such as most elements' outer s, or in no orbital, as between the atoms. At the Fermi level it is so large that the named shells are a poor description. Most metals' empty p shells aren't projected on, so their neighbours' counts and shares take in part of that weight."]}, "run_times": {"this_property": ["Our DFT code, r²SCAN single point with density of states (7 atoms, 600 k-points, 3,564-point k-mesh for the density of states): 32 s on 16 vCPUs (AMD EPYC)."]}}